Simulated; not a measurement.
{"formula": "NdBO3", "space_group": "Pnma", "property": "phonon spectrum", "method": {"name": "harmonic phonons by finite displacements in r²SCAN", "program": "Our DFT code for the forces and phonopy 4.13 for the interpolation, with our own scripts for the force constants and sums", "known_error": "In our tests of r²SCAN on insulators without moments, the highest optical frequency at Γ, without any longitudinal shift, was typically 1.3% from the measured one (91 crystals) and the entropy at 298 K 1.2% (62), with nine in ten within about 6 and 4%, but one soft polar mode was 30% too low."}, "notes": ["The force constants are from frozen waves at 8 distinct wavevectors, on a superlattice that is at least 10 Å across.", "The LO–TO splitting is from Born charges and ε∞ found by perturbation theory in our DFT code with r²SCAN.", "The optical frequencies at Γ are without the shift of the longitudinal modes.", "The sums over the modes are given whether or not the crystal survives to each temperature, and leave out anharmonicity and thermal expansion.", "The sums also lack the part of the 4f electrons that are held in the core.", "An instability between the calculated wavevectors could be missed, as could a weak one to a uniform strain.", "The Debye temperature is that of a Debye spectrum with the same mean frequency, and can lie far from the usual one, which rests on the sound waves.", "The dispersion's lines are in the reciprocal axes of the conventional cell, and run from Γ up to the wave that doubles the primitive cell. A point with * is interpolated, which is least sure for the lowest branches, and can make a real mode imaginary. At ζ = 0 the longitudinal modes have their shift for that direction.", "Wavevectors q are in the reciprocal axes of the conventional cell.", "Our tests of these vibrations against measurement had no crystal with a partly filled 4f shell in the core.", "The remaining notes are on the crystal's structure and ground state.", "Nd is calculated as trivalent, with its 4f electrons held in the core, so their moment and levels are left out. Its PAW file is pslibrary's, regenerated with an added f projector that was set by agreement with VASP.", "The gap in r²SCAN is usually too narrow, but the 4f levels that are left out, above all Pr's and Tb's, can really lie inside a wide gap, and make the real one narrower still."], "structure": {"cell": {"a": 5.744, "b": 5.048, "c": 8.1}, "sites": [["Nd", "4c", 0.2422, 0.25, 0.0848], ["B", "4c", 0.0832, 0.25, 0.7377], ["O", "4c", 0.099, 0.25, 0.5696], ["O", "8d", 0.0876, 0.0157, 0.8235]], "relaxed_in": "r²SCAN", "starting_structure": "a measured one from the Crystallography Open Database"}, "values": {"has_imaginary_modes": false, "highest_frequency_cm-1": 1412, "optical_frequencies_at_gamma_cm-1": [104, 104, 108, 110, 115, 120, 123, 144, 150, 168, 175, 185, 192, 193, 194, 195, 213, 221, 223, 229, 239, 242, 253, 268, 271, 281, 298, 301, 331, 343, 344, 357, 366, 577, 591, 592, 598, 608, 612, 635, 637, 700, 701, 780, 784, 949, 957, 960, 962, 1255, 1271, 1287, 1294, 1302, 1306, 1313, 1401], "highest_longitudinal_frequency_at_gamma_cm-1": 1412, "frequencies_at_zone_boundary_cm-1": {"q = (0, 0, 1/2)": [66, 66, 69, 69, 112, 112, 116, 116, 132, 132, 135, 135, 170, 170, 188, 188, 210, 210, 219, 219, 223, 223, 230, 230, 235, 235, 262, 262, 315, 315, 326, 326, 356, 356, 373, 373, 584, 584, 600, 600, 618, 618, 629, 629, 700, 700, 782, 782, 955, 955, 960, 960, 1262, 1262, 1292, 1292, 1307, 1307, 1407, 1407], "q = (1/2, 0, 0)": [73, 73, 85, 85, 101, 101, 102, 102, 127, 127, 136, 136, 171, 171, 191, 191, 195, 195, 218, 218, 247, 247, 254, 254, 264, 264, 269, 269, 286, 286, 311, 311, 348, 348, 360, 360, 584, 584, 599, 599, 608, 608, 635, 635, 748, 748, 767, 767, 956, 956, 958, 958, 1269, 1269, 1283, 1283, 1309, 1309, 1346, 1346], "q = (1/2, 0, 1/2)": [76, 76, 86, 86, 92, 92, 96, 96, 148, 148, 152, 152, 163, 163, 208, 208, 210, 210, 217, 217, 223, 223, 234, 234, 273, 273, 273, 273, 287, 287, 307, 307, 350, 350, 356, 356, 591, 591, 594, 594, 622, 622, 624, 624, 755, 755, 756, 756, 957, 957, 957, 957, 1269, 1269, 1283, 1283, 1330, 1330, 1335, 1335], "q = (0, 1/2, 0)": [86, 86, 100, 100, 118, 118, 133, 133, 141, 141, 154, 154, 189, 189, 193, 193, 210, 210, 217, 217, 227, 227, 273, 273, 281, 281, 294, 294, 309, 309, 318, 318, 352, 352, 366, 366, 599, 599, 606, 606, 615, 615, 616, 616, 700, 700, 780, 780, 938, 938, 949, 949, 1279, 1279, 1290, 1290, 1334, 1334, 1373, 1373], "q = (0, 1/2, 1/2)": [88, 88, 94, 94, 105, 105, 126, 126, 136, 136, 171, 171, 181, 181, 183, 183, 202, 202, 226, 226, 228, 228, 256, 256, 287, 287, 300, 300, 310, 310, 325, 325, 357, 357, 362, 362, 586, 586, 607, 607, 614, 614, 628, 628, 700, 700, 780, 780, 939, 939, 949, 949, 1282, 1282, 1297, 1297, 1300, 1300, 1394, 1394], "q = (1/2, 1/2, 1/2)": [89, 89, 89, 89, 107, 107, 107, 107, 163, 163, 163, 163, 198, 198, 198, 198, 213, 213, 213, 213, 261, 261, 261, 261, 286, 286, 286, 286, 312, 312, 312, 312, 348, 348, 348, 348, 596, 596, 596, 596, 621, 621, 621, 621, 749, 749, 749, 749, 943, 943, 943, 943, 1297, 1297, 1297, 1297, 1330, 1330, 1330, 1330], "q = (1/2, 1/2, 0)": [94, 94, 94, 94, 128, 128, 128, 128, 145, 145, 145, 145, 209, 209, 209, 209, 218, 218, 218, 218, 259, 259, 259, 259, 284, 284, 284, 284, 308, 308, 308, 308, 348, 348, 348, 348, 601, 601, 601, 601, 617, 617, 617, 617, 749, 749, 749, 749, 943, 943, 943, 943, 1309, 1309, 1309, 1309, 1318, 1318, 1318, 1318]}, "dispersion_cm-1": {"(ζ, 0, 0)": {"ζ = 0": [0, 0, 0, 104, 104, 108, 110, 115, 120, 123, 144, 150, 168, 185, 190, 192, 193, 194, 195, 213, 223, 229, 239, 242, 252, 268, 271, 281, 298, 301, 331, 343, 344, 345, 360, 366, 577, 591, 592, 598, 608, 612, 635, 637, 701, 753, 780, 783, 949, 960, 960, 962, 1255, 1271, 1287, 1294, 1302, 1306, 1313, 1401], "ζ = 1/4*": [38, 50, 73, 95, 98, 100, 102, 113, 116, 129, 139, 145, 179, 180, 187, 188, 193, 197, 206, 217, 230, 239, 245, 248, 254, 260, 275, 282, 287, 299, 318, 330, 344, 349, 359, 364, 579, 589, 593, 601, 606, 612, 634, 637, 716, 757, 772, 778, 951, 959, 959, 961, 1259, 1275, 1281, 1291, 1307, 1311, 1314, 1383], "ζ = 1/2": [73, 73, 85, 85, 101, 101, 102, 102, 127, 127, 136, 136, 171, 171, 191, 191, 195, 195, 218, 218, 247, 247, 254, 254, 264, 264, 269, 269, 286, 286, 311, 311, 348, 348, 360, 360, 584, 584, 599, 599, 608, 608, 635, 635, 748, 748, 767, 767, 956, 956, 958, 958, 1269, 1269, 1283, 1283, 1309, 1309, 1346, 1346]}, "(0, ζ, 0)": {"ζ = 0": [0, 0, 0, 104, 104, 110, 115, 119, 120, 123, 144, 150, 168, 175, 185, 192, 194, 195, 204, 213, 221, 223, 239, 242, 253, 268, 271, 281, 298, 301, 331, 343, 344, 357, 366, 374, 577, 591, 597, 598, 608, 612, 635, 637, 700, 701, 780, 783, 949, 957, 960, 962, 1255, 1271, 1294, 1302, 1306, 1313, 1395, 1401], "ζ = 1/4*": [45, 59, 96, 103, 110, 113, 126, 127, 129, 136, 160, 160, 165, 181, 188, 197, 200, 206, 208, 214, 244, 247, 248, 251, 265, 268, 274, 290, 298, 303, 323, 331, 339, 354, 362, 374, 593, 595, 599, 609, 610, 610, 622, 626, 700, 701, 780, 782, 942, 951, 952, 956, 1266, 1278, 1291, 1297, 1309, 1337, 1376, 1391], "ζ = 1/2": [86, 86, 100, 100, 118, 118, 133, 133, 141, 141, 154, 154, 189, 189, 193, 193, 210, 210, 217, 217, 227, 227, 273, 273, 281, 281, 294, 294, 309, 309, 318, 318, 352, 352, 366, 366, 599, 599, 606, 606, 615, 615, 616, 616, 700, 700, 780, 780, 938, 938, 949, 949, 1279, 1279, 1290, 1290, 1334, 1334, 1373, 1373]}, "(0, 0, ζ)": {"ζ = 0": [0, 0, 0, 104, 104, 108, 110, 117, 120, 123, 144, 150, 168, 175, 192, 193, 194, 195, 213, 221, 223, 226, 229, 239, 242, 253, 268, 281, 298, 301, 331, 343, 344, 357, 362, 387, 577, 591, 592, 598, 608, 622, 635, 637, 700, 701, 780, 784, 949, 957, 960, 962, 1255, 1271, 1287, 1294, 1302, 1313, 1401, 1412], "ζ = 1/4*": [35, 36, 60, 90, 95, 112, 118, 122, 124, 125, 142, 151, 163, 170, 187, 199, 201, 202, 213, 218, 218, 220, 230, 238, 241, 251, 264, 268, 304, 311, 326, 338, 349, 360, 362, 383, 579, 589, 595, 604, 606, 624, 631, 634, 700, 701, 780, 783, 951, 958, 958, 961, 1257, 1268, 1289, 1293, 1304, 1311, 1403, 1410], "ζ = 1/2": [66, 66, 69, 69, 112, 112, 116, 116, 132, 132, 135, 135, 170, 170, 188, 188, 210, 210, 219, 219, 223, 223, 230, 230, 235, 235, 262, 262, 315, 315, 326, 326, 356, 356, 373, 373, 584, 584, 600, 600, 618, 618, 629, 629, 700, 700, 782, 782, 955, 955, 960, 960, 1262, 1262, 1292, 1292, 1307, 1307, 1407, 1407]}}, "density_of_states": {"bin_width_cm-1": 100, "percent_of_modes": [7, 19, 22, 12, 0, 4, 9, 7, 0, 7, 0, 0, 6, 7, 0]}, "mean_frequency_cm-1": 498, "mean_frequency_by_element_cm-1": {"Nd": 135, "B": 919, "O": 478}, "debye_temperature_of_the_mean_frequency_K": 955, "widest_gap_cm-1": 293, "branch_groups": [{"branches": 36, "range_cm-1": [0, 387], "kinetic_energy_percent": {"O": 60, "Nd": 33}}, {"branches": 8, "range_cm-1": [577, 637], "kinetic_energy_percent": {"O": 91}}, {"branches": 4, "range_cm-1": [700, 784], "kinetic_energy_percent": {"B": 77, "O": 23}}, {"branches": 4, "range_cm-1": [938, 962], "kinetic_energy_percent": {"O": 100}}, {"branches": 8, "range_cm-1": [1255, 1412], "kinetic_energy_percent": {"B": 73, "O": 27}}], "zero_point_energy_meV_per_atom": 92.6, "vibrational_free_energy_meV_per_atom": {"50 K": 92, "100 K": 91, "200 K": 82, "298 K": 67, "600 K": -11, "1000 K": -165}, "vibrational_entropy_J_per_K_mol_atoms": {"50 K": 1.2, "100 K": 4.6, "200 K": 11.9, "298 K": 17.8, "600 K": 31.1, "1000 K": 42.6}, "isochoric_heat_capacity_J_per_K_mol_atoms": {"50 K": 2.8, "100 K": 7.6, "200 K": 13.3, "298 K": 16.5, "600 K": 21.3, "1000 K": 23.4}, "isochoric_specific_heat_at_298_K_J_per_g_K": 0.406, "mean_on_site_force_constant_N_per_m": {"Nd": 193, "B": 650, "O": 314}, "rms_displacement_along_one_axis_at_298_K_Å": {"Nd": 0.069, "B": 0.073, "O": 0.087}, "rms_displacement_along_one_axis_at_0_K_Å": {"Nd": 0.032, "B": 0.052, "O": 0.058}, "rms_displacement_by_axis_at_298_K_Å": {"Nd": {"a": 0.07, "b": 0.068, "c": 0.068}, "B": {"a": 0.075, "b": 0.069, "c": 0.073}, "O": {"a": 0.094, "b": 0.083, "c": 0.083}}}, "ground_state": {"method": "r²SCAN", "program": "our DFT code", "energy_above_hull_meV_per_atom": 0, "magnetic_order_without_4f_moments": "none"}, "notes_on_the_results": {"notes": ["The zone's boundary is listed only where a wave doubles the cell. The softest mode there has 79% of its kinetic energy on Nd and 17% on O, and moves the atoms mostly along b. Nd moves furthest."]}, "run_times": {"this_property": ["Our DFT code, r²SCAN single point, 19 runs (20 atoms, 64 k-points): 28 to 44 s each on 4 vCPUs (AMD EPYC), summing to 11 min.", "Our DFT code, r²SCAN single point, 60 runs (40 atoms, 32 k-points): 15 to 28 s each on 16 vCPUs (AMD EPYC), summing to 20 min.", "Our DFT code, r²SCAN DFPT permittivity and Born charges with their ground state (20 atoms, 36 k-points, 144-point k-mesh for the field's response in a reduced basis): 80 s on 16 vCPUs (AMD EPYC).", "phonopy, phonon spectrum and thermal properties from given force constants (20 atoms): 4 s on 4 vCPUs (AMD EPYC).", "phonopy, phonon density of states from given force constants (20 atoms): 3 s on 4 vCPUs (AMD EPYC).", "phonopy, phonon dispersion from given force constants (20 atoms): 2 s on 4 vCPUs (AMD EPYC).", "Together these used 6.5 vCPU-hours."]}}